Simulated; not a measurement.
{"formula": "ZnAu2O4", "space_group": "I4_1/a", "property": "Seebeck coefficient against doping and temperature", "of": {"carriers": "electrons"}, "method": {"name": "Boltzmann equation at a constant relaxation time, on r²SCAN's bands with spin–orbit coupling", "program": "The DFT code and BoltzTraP2 26.3.1", "known_error": "In our only tests with gaps over 1 eV in r²SCAN, on three oxides and TiCoSb, whose gaps reach 2.2 eV, it fell short of all 14 measured coefficients, typically by a third."}, "notes": ["BoltzTraP2 interpolated the bands from 469 k-points that symmetry leaves distinct, and misses further points near the edges by about 1 meV.", "Each mass is that of one parabolic band with as many electrons and the same conductivity or Seebeck coefficient.", "The values without an axis are for grains of all orientations side by side.", "While one sign of carrier conducts, the coefficient depends on how the relaxation time changes with energy, and not on its length. The second set of values has scattering in proportion to the density of states, which in doped crystals missed measurements by more, nearly always falling short, and sometimes had the wrong sign.", "Doping only moves the Fermi level in the static crystal's bands, which is crude at 10²¹ per cm³. Phonon drag and polarons are left out, and whether the crystal can be so doped or so heated isn't calculated.", "The remaining notes are on the crystal's structure and ground state.", "The gap of an oxide of Zn, Cd, In or tetravalent Sn in r²SCAN is often half the real one."], "caution": "Some of these results are doubtful; see the notes after them.", "structure": {"origin_choice": 2, "cell": {"a": 5.663, "c": 10.441}, "sites": [["Au", "8c", 0, 0, 0], ["Zn", "4b", 0, 0.25, 0.625], ["O", "16f", 0.1947, 0.0571, 0.8411]], "relaxed_in": "r²SCAN", "starting_structure": "a guess, made by putting other elements into a structure that a learned potential had relaxed, and scaling its cell"}, "values": {"net_doping_per_cm3": [1e+18, 1e+19, 1e+20, 1e+21], "seebeck_coefficient_microvolt_per_K": {"300 K": [-710, -512, -316, -138], "600 K": [-786, -588, -390, -194], "900 K": [-802, -621, -423, -225]}, "seebeck_coefficient_with_scattering_by_density_of_states_microvolt_per_K": {"300 K": [-641, -443, -247, -75], "600 K": [-748, -550, -353, -169], "900 K": [-780, -605, -408, -216]}, "seebeck_coefficient_by_axis_microvolt_per_K": {"a": {"300 K": [-707, -508, -313, -133], "600 K": [-777, -579, -381, -184], "900 K": [-780, -614, -416, -218]}, "c": {"300 K": [-714, -516, -320, -145], "600 K": [-796, -598, -400, -206], "900 K": [-827, -629, -431, -232]}}, "conductivity_over_relaxation_time_1e18_per_ohm_m_s": {"300 K": [0.012, 0.12, 1.2, 9.7], "600 K": [0.0076, 0.076, 0.75, 6.8], "900 K": [0.0058, 0.057, 0.57, 5.3]}, "conductivity_over_relaxation_time_by_axis_1e18_per_ohm_m_s": {"a": {"300 K": [0.01, 0.1, 1.0, 8.1], "600 K": [0.0061, 0.061, 0.61, 5.3], "900 K": [0.0045, 0.044, 0.44, 4.0]}, "c": {"300 K": [0.016, 0.16, 1.6, 13], "600 K": [0.011, 0.11, 1.0, 9.6], "900 K": [0.0084, 0.083, 0.83, 7.8]}}, "undoped_seebeck_coefficient_microvolt_per_K": {"900 K": 622}, "undoped_seebeck_coefficient_with_scattering_by_density_of_states_microvolt_per_K": {"900 K": 705}, "undoped_seebeck_coefficient_by_axis_microvolt_per_K": {"a": {"900 K": 803}, "c": {"900 K": -838}}, "undoped_conductivity_over_relaxation_time_1e18_per_ohm_m_s": {"900 K": 0.0013}, "undoped_conductivity_over_relaxation_time_by_axis_1e18_per_ohm_m_s": {"a": {"900 K": 0.0017}, "c": {"900 K": 0.00043}}, "undoped_carriers_of_each_sign_per_cm3": {"900 K": 4.6e+16}, "fermi_level_above_the_conduction_band_bottom_eV": {"300 K": [-0.15, -0.09, -0.03, 0.04], "600 K": [-0.37, -0.25, -0.13, 0.0], "900 K": [-0.6, -0.43, -0.25, -0.06]}, "conductivity_mass_in_electron_masses": {"300 K": [2.3, 2.3, 2.4, 2.9], "600 K": [3.7, 3.7, 3.7, 4.2], "900 K": [4.9, 4.9, 4.9, 5.3]}, "seebeck_mass_in_electron_masses": {"300 K": [5.3, 5.3, 5.4, 5.4], "600 K": [4.8, 4.8, 4.8, 4.6], "900 K": [4.2, 4.2, 4.1, 4.0]}, "highest_power_factor_over_relaxation_time_1e10_W_per_m_K2_s": {"300 K": 19, "600 K": 26, "900 K": 27}, "doping_at_that_power_factor_per_cm3": {"300 K": 7e+20, "600 K": 1e+21, "900 K": 1e+21}, "seebeck_coefficient_at_that_power_factor_microvolt_per_K": {"300 K": -168, "600 K": -194, "900 K": -225}, "gap_of_these_bands_eV": 1.66}, "ground_state": {"method": "r²SCAN", "program": "dft", "energy_above_hull_meV_per_atom": 49, "magnetic_order": "none"}, "notes_on_the_results": {"notes": ["The undoped crystal's own electrons and holes change the coefficient by 10 μV/K or more up to 10¹⁸ per cm³ at 900 K, and the second set's often at heavier doping and lower temperature too. Those values hang on the gap, and on giving electrons and holes the same relaxation time. r²SCAN usually makes a gap too narrow. HSE06 gives these bands a gap of 2.74 eV.", "The bands have a gap of 1.66 eV, against a gap of 1.70 eV without spin–orbit coupling.", "Within 0.3 eV of their bottom, the conduction bands have minima at the zone-boundary point k = (0.5, 0, 0.5) (4 valleys) and at a point near k = (0.01, 0.49, 0) (4 valleys, 0.27 eV higher). Here k is in the reciprocal axes of the conventional cell. Valleys with a barrier of under 15 meV between them count as one.", "The undoped values hang on the gap, and the coefficient above all on the assumption that electrons and holes have the same relaxation time. At 900 K they hold only for a perfect crystal, since a real one's defects can outnumber so few carriers. At 900 K the coefficient can be tens of μV/K off, since the sums count no state over 18 kT from the Fermi level. At 300 and 600 K the gap is too wide for the sums to give them.", "The highest power factor is sought among the dopings of 10¹⁷ to 10²¹ per cm³ that give the coefficient the carriers' own sign, and leave the Fermi level within 0.5 eV of the gap. At 600 and 900 K it is still rising at one of those limits.", "The remaining notes are on the crystal's structure and ground state.", "The crystal lies 49 meV per atom above another structure of this formula, one from our own calculations in space group C2/m."]}, "run_times": {"this_property": ["r²SCAN+SOC single point with band energies, 4 runs (14 atoms, 4×4×4 k-mesh): from 18 s (bands at 39 k-points) to 59 s (bands at 202 k-points) on 16 vCPUs (Intel Xeon), summing to 2.4 min.", "BoltzTraP2, band interpolation and Boltzmann transport (14 atoms, 10 bands, 469 irreducible k-points): 6 s on 4 vCPUs (AMD EPYC).", "BoltzTraP2, band interpolation and search for valleys (14 atoms, 10 bands, 469 irreducible k-points): 3 s on 4 vCPUs (AMD EPYC).", "Together these used 39 vCPU-minutes."]}}